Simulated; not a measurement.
{"formula": "La3GeI3", "space_group": "I4_132", "property": "band gap", "method": {"name": "HSE06, without phonons or spin–orbit coupling, but for the values that name the coupling", "program": "dft", "known_error": "In our tests HSE06 closed several narrow gaps, of up to 0.3 eV, and an optical one of 0.75 eV. A zero can also be false where the real crystal has a lower symmetry."}, "notes": ["The calculation keeps the crystal's symmetry, so it could miss a gap that needs orbitals or charges to order, or atoms to pair."], "values": {"band_gap_eV": 0.0, "band_gap_with_spin_orbit_eV": 0.0}, "structure": {"cell": {"a": 12.649}, "sites": [["La", "24g", 0.125, 0.1113, 0.3613], ["Ge", "8a", 0.125, 0.125, 0.125], ["I", "24h", 0.125, 0.385, 0.865]], "relaxed_in": "r²SCAN+rVV10", "starting_structure": "a measured one from the Crystallography Open Database"}, "ground_state": {"method": "r²SCAN+rVV10", "program": "dft", "energy_above_hull_meV_per_atom": 0, "band_gap_eV": 0.0, "band_gap_with_spin_orbit_eV": 0.0, "magnetic_order": "none"}, "notes_on_the_results": {"notes": ["When HSE06 is made self-consistent with spin–orbit coupling, there is still no gap."]}, "run_times": {"this_property": ["HSE06 single point with band energies, 2 runs (28 atoms): 67 s (2×2×2 k-mesh, bands at 2 k-points) and 2.7 min (3×3×3 k-mesh, bands at 3 k-points) on 32 vCPUs (Intel Xeon).", "r²SCAN+SOC single point with band energies (28 atoms, 3×3×3 k-mesh, with a search for the band edges over many further k-points): 53 s on 16 vCPUs (AMD EPYC).", "HSE06+SOC single point with band energies (28 atoms, 3×3×3 k-mesh, bands at 1 k-point): 69 min on 8 vCPUs (Intel Xeon).", "r²SCAN single point (28 atoms, 3×3×3 k-mesh): 44 s on 4 vCPUs (Intel Xeon).", "r²SCAN single point (28 atoms, 5×5×5 k-mesh): 20 s on 16 vCPUs (AMD EPYC).", "r²SCAN single point with band energies (28 atoms, 4×4×4 k-mesh, bands at 19 k-points): 27 s on 16 vCPUs (AMD EPYC).", "Together these used 12 vCPU-hours."]}}